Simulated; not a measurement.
{"formula": "Cr2Pd9Sn", "space_group": "P4/mmm", "property": "orbital make-up of the electronic states", "method": {"name": "r²SCAN, with Löwdin's projections of the states", "program": "our DFT code", "known_error": "In our tests on 61 crystals, our DFT code and VASP agreed within 0.05 eV on a centre and 1 point on a share nine times in ten, but another choice of orbitals often changes a share by 10 to 60% of itself, and typically moves a centre by 0.1 eV, or by 0.3 for an early metal's d and 0.7 for a metal's p."}, "notes": ["Our DFT code projects the states on free atoms' orbitals, made orthogonal by Löwdin's method, and our own script averages over energy, so counts and shares are approximate.", "A shell's centre is the mean energy of the middle 80% of its filled states, over all its element's atoms, and its marks are the means around their 10% and 90% points. Its count includes its share of the bonds, so a formally empty shell has one too.", "Energies are from the Fermi level, and states are counted down to −12 eV, or −17 for Cr 3d, Sn 5s and Sn 5p. A shell may have gaps between its marks, so its centre is a mean and needn't be a level. Weight in a distant band can pull a mark far out, and the centre too.", "Densities of states are of both spins, and are converged to about 5%, except beside narrow peaks and in dips. Those at the Fermi level are averaged over about 0.1 eV, so beside a steep edge they take in its tail.", "The rest of the states lies in shells that aren't named, such as most elements' outer s, or in no orbital, as between the atoms. Most metals' empty p shells aren't projected on, so their neighbours' counts and shares take in part of that weight.", "These states are calculated without spin–orbit coupling, which would split Sn 5p.", "The remaining notes are on the crystal's structure and ground state.", "r²SCAN puts the magnetic metals Cr, Fe and Co too low in energy beside many of their compounds, so one that has been made can seem unstable, most of all where that element is among its competing phases.", "r²SCAN can give a metal moments that are too large, or that the real one lacks, and can choose the wrong order."], "values": {"filled_shells": {"Cr 3d": {"electrons_per_atom": 4.8, "centre_eV": -1.8, "lower_mark_eV": -4.3, "upper_mark_eV": -0.3}, "Pd 4d": {"electrons_per_atom": 9.3, "centre_eV": -2.79, "lower_mark_eV": -4.7, "upper_mark_eV": -0.8}, "Sn 5s": {"electrons_per_atom": 1.4, "centre_eV": -7.8, "lower_mark_eV": -9.7, "upper_mark_eV": -1.1}, "Sn 5p": {"electrons_per_atom": 2.4, "centre_eV": -4.38, "lower_mark_eV": -6.0, "upper_mark_eV": -1.4}}, "states_at_the_fermi_level_per_eV_per_atom": 0.92, "mean_states_per_eV_per_atom_in_ranges_from_the_fermi_level": {"−1.5 to 0 eV": 1.29, "−0.3 to 0 eV": 1.16, "0 to 0.3 eV": 0.61, "0 to 1.5 eV": 0.38}, "shares_at_the_fermi_level_percent": {"Pd 4d": 67, "Cr 3d": 24, "Sn 5p": 2, "Sn 5s": 1, "the rest": 7}, "states_at_the_fermi_level_per_eV_per_atom_of_its_element": {"Cr 3d": 1.31, "Pd 4d": 0.82, "Sn 5s": 0.073, "Sn 5p": 0.22}}, "structure": {"cell": {"a": 3.943, "c": 11.706}, "sites": [["Cr", "2g", 0, 0, 0.3385], ["Pd", "1c", 0.5, 0.5, 0], ["Pd", "2e", 0, 0.5, 0.5], ["Pd", "2h", 0.5, 0.5, 0.3364], ["Pd", "4i", 0, 0.5, 0.1723], ["Sn", "1a", 0, 0, 0]], "relaxed_in": "r²SCAN", "starting_structure": "a calculated one from the Alexandria database"}, "ground_state": {"method": "r²SCAN", "program": "our DFT code", "energy_above_hull_meV_per_atom": 11, "magnetic_order": "antiferromagnetic"}, "notes_on_the_results": {"notes": ["Within 1.5 eV of the Fermi level the density of states, per eV and atom and averaged over about 0.1 eV, is highest (1.74) at the lower end of that range. Within 1.5 eV of the Fermi level it is lowest (0.21) at +1.30 eV."]}, "run_times": {"this_property": ["Our DFT code, r²SCAN single point with density of states (24 atoms, 7×7×7 k-mesh, 12×12×12 k-mesh for the density of states, spin-polarised): 5.2 min on 16 vCPUs (Intel Xeon)."]}}